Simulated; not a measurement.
{"title": "SiH₃Cl(g) → SiH₃* + Cl*, at neighbouring atoms of two dimers in one row (bare Si and bare Ge) on otherwise H-covered Si(001)-2×1", "sort": "dissociative adsorption", "process": "epitaxy on Si from the vapour, or its doping, pretreatment or contamination", "equation": "SiH₃Cl(g) → SiH₃* + Cl*", "surface": "H-covered Si(001)-2×1: rows of dimers, eight to a cell. Each dangling bond bears H, except at the reacting site. The site is neighbouring atoms of two dimers in one row (Si and Ge), which are bare. What it costs to uncover a site isn't counted. In the equation, * marks a group on the surface.", "molecules": ["chlorosilane"], "series": [{"series": "dissociative adsorption, as the reaction changes (crystal: Si; face: (001)-2×1; cover of the other sites: H; at neighbouring atoms of two dimers in one row (bare Si and bare Ge))", "what_changes": "the reaction", "here": "SiH₃Cl(g) → SiH₃* + Cl*"}, {"series": "dissociative adsorption, as the site changes (reaction: SiH₃Cl(g) → SiH₃* + Cl*; crystal: Si; face: (001)-2×1; cover of the other sites: H; site's atoms: Si and Ge)", "what_changes": "the site", "here": "at neighbouring atoms of two dimers in one row (bare Si and bare Ge)"}, {"series": "dissociative adsorption, as the site's atoms change (reaction: SiH₃Cl(g) → SiH₃* + Cl*; crystal: Si; face: (001)-2×1; cover of the other sites: H; site: neighbouring atoms of two dimers in one row)", "what_changes": "the site's atoms", "here": "at neighbouring atoms of two dimers in one row (bare Si and bare Ge)"}], "method": {"slab": "The slab has 7 atomic layers, and was built at the bulk's r²SCAN+rVV10 lattice constants. Its lowest two layers are held, as is the underside's ending of H. The top's reconstruction and cover were chosen, and weren't tested against others. For this record DFT relaxed all but the 64 held atoms of the slab's 158 (GeSi₁₁₁H₄₆), in a periodic cell of 15.37 by 15.37 Å at 90° (2.36 nm²) that is 27.5 Å high.", "dft": "Plane-wave PAW DFT in our DFT code, with a cutoff of 510 eV (around which the plane waves fade out), the single k-point (0.25, 0.25), Gaussian smearing of 0.02 eV and a dipole correction. Each gas is one molecule in a box, at the same cutoff. Structures were converged on r²SCAN+rVV10's own forces, to 0.03 eV/Å unless a doubt says otherwise, by our optimiser, in which a learned potential only chooses the next point. Each energy is then a single point with a search for lower electronic states, magnetic ones included. The values in HSE06-D3(BJ), rev-vdW-DF2 and RPBE are such single points on r²SCAN+rVV10's structures, and not those methods' own minima or saddles. RPBE has no dispersion term, so can put a state that dispersion binds, as it does a large adsorbed molecule, far too high.", "search": "Paths were searched with the potential PET-MAD (PET-MAD-S 1.6, learned from r²SCAN without spin), with D3(BJ) added. From 2 choices of reacting atoms it relaxed 97 poses with the bonds half made, tried to climb from 10 of them to saddles, and drove the bonds from 10 other starts, and found 9 paths, repeats included. The choices were of these sorts: SiH₃ goes to the Si atom and Cl to the Ge atom; SiH₃ goes to the Ge atom and Cl to the Si atom. DFT puts this surface lowest with opposed spins on its two bare atoms, but the potential knows no spin and searched on the closed shell's structure, so a radical's route could have been missed. 3 of the lowest paths were then tried in DFT. The record gives one that runs downhill from the gas if there is one, and otherwise the lowest, preferring those without side reactions. Each saddle has a negative curvature in DFT, and was followed down on both sides. A lower path, or another reaction altogether, may exist. Any barrier between the gas and the path's start wasn't searched for in DFT.", "zero_point_terms": "They are harmonic, from the vibrations of 14 atoms at and around the reacting bonds, with all the others held. Each is for r²SCAN+rVV10's own states, and needn't suit a method whose value is between others."}, "known_errors": ["This sort of step missed our check against measurements. Against 3 measured activation energies of hydrides' and HCl's sticking on Si(001) and Ge(001), with zero-point terms added and the lowest of our mechanisms for each, r²SCAN+rVV10 was off by 0.33 eV on average (98% of their mean size), and too low in each. On the same structures the error was 0.26 eV (77%) in HSE06-D3(BJ), 0.21 eV (62%) in rev-vdW-DF2, 0.19 eV (57%) in RPBE. An apparent activation energy of sticking is only a rough measure of the saddle's energy from the gas.", "In 94 random steps of this kind, a second search with two to four times the tries found a path more than 0.1 eV lower, or one with no barrier, in 6, where barriers averaged 1.0 eV. Six slower ones hadn't ended, and neither search can find a mechanism that wasn't among its routes.", "On our structures, mostly of non-metals, VASP's single points repeated 133 of r²SCAN+rVV10's barriers to 0.008 eV on average (1% of their mean size), and 159 reaction energies to 0.012 eV (1%). A finer k-mesh moved such values by under 0.01 eV on average (under 1%), and by 0.17 eV at most.", "Energies are electronic ones, extrapolated to no smearing, with no zero-point, thermal or entropy terms and no spin–orbit coupling. They hold for this slab and coverage, and the slab's size wasn't varied for this case."], "reacting_bonds": {"site_and_mechanism": "SiH₃ goes to the Ge atom and Cl to the Si atom", "bonds_to_form": ["Si159–Ge15", "Cl160–Si11"], "bonds_to_break": ["Si159–Cl160"]}, "outcome": "One saddle was found on the path.", "values": [{"quantity": "barrier", "definition": "The energy of the saddle less that of the adsorbed complex. The path itself starts 0.05 eV above the latter, and no barrier between those two was calculated.", "eV": {"r²SCAN+rVV10": 0.28, "HSE06-D3(BJ)": 0.3, "rev-vdW-DF2": 0.32, "RPBE": 0.19}, "agreement": "The slab's 3 methods with dispersion span 0.04 eV, or 14% of r²SCAN+rVV10's value.", "zero_point_term_to_add_eV": {"r²SCAN+rVV10": -0.03}}, {"quantity": "saddle's energy from the gas", "definition": "The energy of the saddle less that of the reactants apart. It's negative where the saddle lies below the gas's level.", "eV": {"r²SCAN+rVV10": -0.18, "HSE06-D3(BJ)": -0.36, "rev-vdW-DF2": -0.34, "RPBE": 0.34}, "agreement": "The slab's 3 methods with dispersion agree on the sign, and span 0.18 eV, or 100% of r²SCAN+rVV10's value. RPBE, without dispersion, has the opposite sign to r²SCAN+rVV10.", "zero_point_term_to_add_eV": {"r²SCAN+rVV10": 0.0}}, {"quantity": "reverse barrier", "definition": "The energy of the saddle less that of the path's end.", "eV": {"r²SCAN+rVV10": 2.19, "HSE06-D3(BJ)": 2.2, "rev-vdW-DF2": 1.99, "RPBE": 2.15}, "agreement": "The slab's 3 methods with dispersion span 0.21 eV, or 10% of r²SCAN+rVV10's value.", "zero_point_term_to_add_eV": {"r²SCAN+rVV10": -0.02}}, {"quantity": "largest rise", "definition": "Each method's own largest rise from one state to a later one, between the reactants and the products, among the states that it calculated. In r²SCAN+rVV10 it's from the adsorbed complex to the saddle.", "eV": {"r²SCAN+rVV10": 0.28, "HSE06-D3(BJ)": 0.3, "rev-vdW-DF2": 0.32, "RPBE": 0.34}, "agreement": "The slab's 3 methods with dispersion span 0.04 eV, or 14% of r²SCAN+rVV10's value.", "zero_point_term_to_add_eV": {"r²SCAN+rVV10": -0.03}}, {"quantity": "adsorption energy", "definition": "The energy of the adsorbed complex less that of the reactants apart. It's negative where the gas binds. In that state Si11–Cl160 formed already, though none of the step's bonds has parted. Only places near the reacting sites were searched.", "eV": {"r²SCAN+rVV10": -0.46, "HSE06-D3(BJ)": -0.66, "rev-vdW-DF2": -0.66, "RPBE": 0.16}, "agreement": "The slab's 3 methods with dispersion agree on the sign, and span 0.20 eV, or 43% of r²SCAN+rVV10's value. RPBE, without dispersion, has the opposite sign to r²SCAN+rVV10.", "zero_point_term_to_add_eV": {"r²SCAN+rVV10": 0.03}}, {"quantity": "reaction energy", "definition": "The energy of the path's end less that of the reactants apart. It's negative where the step releases energy. The product is the minimum in which this path ends, and may not be the lowest.", "eV": {"r²SCAN+rVV10": -2.37, "HSE06-D3(BJ)": -2.56, "rev-vdW-DF2": -2.33, "RPBE": -1.8}, "agreement": "The slab's 3 methods with dispersion agree on the sign, and span 0.23 eV, or 10% of r²SCAN+rVV10's value. RPBE, without dispersion, has the same sign as r²SCAN+rVV10.", "zero_point_term_to_add_eV": {"r²SCAN+rVV10": 0.02}}], "rate_constants": {"about": "log₁₀ of rates in s⁻¹ over one saddle at one site, by harmonic transition-state theory. Each takes its method's energies, and r²SCAN+rVV10's quantum vibrations of the atoms that the zero-point terms cover, with those under 50 cm⁻¹ raised to that. The spread is that of the methods with dispersion. It isn't the whole error, since tunnelling, other paths, anharmonic motion and the other atoms' entropy are left out. None is given where a barrier is too low for the theory, or from a molecule that the method binds by under 3kT. They haven't been checked against measurements, and aren't rates of growth or etching.", "tables": [{"of": "From the gas over the saddle. It's for a free site and an ideal gas at 1 Torr, and holds while adsorbed molecules mostly desorb again. None is given where they would mostly fill the site.", "rates": [{"celsius": 400, "log10_per_second": {"r²SCAN+rVV10": 2.8, "HSE06-D3(BJ)": 4.2, "rev-vdW-DF2": 4.0, "RPBE": -1.1}, "spread_in_decades": 1.4}, {"celsius": 600, "log10_per_second": {"r²SCAN+rVV10": 2.7, "HSE06-D3(BJ)": 3.7, "rev-vdW-DF2": 3.6, "RPBE": -0.3}, "spread_in_decades": 1.0}, {"celsius": 800, "log10_per_second": {"r²SCAN+rVV10": 2.7, "HSE06-D3(BJ)": 3.5, "rev-vdW-DF2": 3.4, "RPBE": 0.2}, "spread_in_decades": 0.8}, {"celsius": 1000, "log10_per_second": {"r²SCAN+rVV10": 2.7, "HSE06-D3(BJ)": 3.4, "rev-vdW-DF2": 3.3, "RPBE": 0.6}, "spread_in_decades": 0.7}]}, {"of": "From the adsorbed complex over the saddle. The molecule can desorb instead, so this doesn't rank gases by how readily they react.", "rates": [{"celsius": 400, "log10_per_second": {"r²SCAN+rVV10": 10.7, "HSE06-D3(BJ)": 10.5, "rev-vdW-DF2": 10.3, "RPBE": null}, "spread_in_decades": 0.4}, {"celsius": 600, "log10_per_second": {"r²SCAN+rVV10": 11.1, "HSE06-D3(BJ)": 11.0, "rev-vdW-DF2": 10.9, "RPBE": null}, "spread_in_decades": 0.2}, {"celsius": 800, "log10_per_second": {"r²SCAN+rVV10": 11.4, "HSE06-D3(BJ)": 11.3, "rev-vdW-DF2": 11.2, "RPBE": null}, "spread_in_decades": 0.2}, {"celsius": 1000, "log10_per_second": {"r²SCAN+rVV10": 11.6, "HSE06-D3(BJ)": 11.5, "rev-vdW-DF2": 11.4, "RPBE": null}, "spread_in_decades": 0.2}]}, {"of": "Backwards from the path's end over the saddle.", "rates": [{"celsius": 400, "log10_per_second": {"r²SCAN+rVV10": -3.8, "HSE06-D3(BJ)": -3.9, "rev-vdW-DF2": -2.3, "RPBE": -3.5}, "spread_in_decades": 1.6}, {"celsius": 600, "log10_per_second": {"r²SCAN+rVV10": -0.1, "HSE06-D3(BJ)": -0.1, "rev-vdW-DF2": 1.1, "RPBE": 0.2}, "spread_in_decades": 1.2}, {"celsius": 800, "log10_per_second": {"r²SCAN+rVV10": 2.3, "HSE06-D3(BJ)": 2.3, "rev-vdW-DF2": 3.2, "RPBE": 2.5}, "spread_in_decades": 0.9}, {"celsius": 1000, "log10_per_second": {"r²SCAN+rVV10": 3.9, "HSE06-D3(BJ)": 3.9, "rev-vdW-DF2": 4.7, "RPBE": 4.1}, "spread_in_decades": 0.8}]}]}, "states": {"about": "All of these are r²SCAN+rVV10's, unless a key names another method. An atom's number is its place in the cell, and a bonded neighbour is any atom within about 1.3 times the sum of the covalent radii, which at a saddle can be a mere contact. Energies count from the surface before the step, with any arriving gas far away. An imaginary wavenumber is from DFT's curvature along a direction that the optimiser's model gave, so its size is a lower limit. Stiff vibrations are the harmonic ones above 1300 cm⁻¹, of the atoms around the reacting bonds alone. Bader's charges are left out where their basins were doubtful, and on a slab with covalent bonds between like atoms, where their signs can mislead. Löwdin's are on another scale, and are too positive by the electrons that their orbitals miss, as their mean shows. Atoms' moments are Hirshfeld's. A slab's gap and edges are those of the whole thin slab at its k-points, surface states and underside included, so they aren't the material's own. Those points omit Γ, so they can overstate even the slab's gap, and serve only to compare states. Where a molecule has no bound empty level, its LUMO is a state of its box. The dipole is the whole cell's, and is positive where its positive end is on top.", "in_order": [{"state": "the surface before the step", "is": "a minimum", "stiff_vibrations_per_cm": [2157, 2160], "bonded_neighbours_Å": {"Si11": "Si27 2.33, Si23 2.33, Si12 2.40", "Ge15": "Si31 2.39, Si27 2.39, Si16 2.46"}, "loewdin_charges_e": {"Si11": 0.03, "Ge15": -0.05, "mean of all atoms": 0.04}, "moments_muB": {"cell": 0.0, "Si11": 0.56, "Ge15": -0.52}, "gap_eV": {"r²SCAN+rVV10": 1.06, "HSE06-D3(BJ)": 1.41}, "band_edges_from_the_vacuum_eV": {"r²SCAN+rVV10": {"highest_filled": -5.13, "lowest_empty": -4.07}, "HSE06-D3(BJ)": {"highest_filled": -5.3, "lowest_empty": -3.88}}, "dipole_e_Å": 0.19}, {"state": "the arriving gas", "is": "a molecule of SiH₃Cl", "lengths_Å": {"Si159–Cl160": 2.05}, "stiff_vibrations_per_cm": [2246, 2255, 2256], "bonded_neighbours_Å": {"Si159": "H162 1.48, H161 1.48, H163 1.48, Cl160 2.05", "Cl160": "Si159 2.05"}, "loewdin_charges_e": {"Si159": 0.8, "Cl160": -0.26, "mean of all atoms": 0.06}, "homo_lumo_gap_eV": {"r²SCAN+rVV10": 7.31, "HSE06-D3(BJ)": 7.88}}, {"state": "the adsorbed complex", "is": "a minimum off the path, the lowest that was found with the gas whole, which may lie at another site", "energy_eV": -0.46, "lengths_Å": {"Si159–Cl160": 2.17, "Cl160–Si11": 2.41, "Si159–H154": 2.23}, "stiff_vibrations_per_cm": [2132, 2152, 2251, 2292, 2297], "bonded_neighbours_Å": {"Si11": "Si27 2.34, Si23 2.34, Si12 2.39, Cl160 2.41", "H154": "Si10 1.53", "Si159": "H161 1.47, H162 1.47, H163 1.47, Cl160 2.17", "Cl160": "Si159 2.17, Si11 2.41"}, "loewdin_charges_e": {"Si11": 0.25, "H154": -0.1, "Si159": 0.73, "Cl160": -0.09, "mean of all atoms": 0.04}, "gap_eV": {"r²SCAN+rVV10": 1.45, "HSE06-D3(BJ)": 1.82}, "dipole_e_Å": 0.45}, {"state": "the path's start", "is": "a minimum", "energy_eV": -0.41, "lengths_Å": {"Si159–Ge15": 3.76, "Cl160–Si11": 2.53, "Si159–Cl160": 2.13}}, {"state": "the saddle", "is": "a saddle", "energy_eV": -0.18, "lengths_Å": {"Si159–Ge15": 2.93, "Cl160–Si11": 2.31, "Si159–Cl160": 2.28}, "angles_deg": {"Cl160–Si159–Ge15": 87, "Si159–Cl160–Si11": 115}, "imaginary_wavenumber_per_cm": 191, "stiff_vibrations_per_cm": [2141, 2151, 2158, 2202, 2257], "bonded_neighbours_Å": {"Si11": "Cl160 2.31, Si27 2.32, Si23 2.35, Si12 2.40", "Ge15": "Si27 2.42, Si31 2.47, Si16 2.49, Si159 2.93", "Si159": "H161 1.48, H162 1.48, H163 1.49, Cl160 2.28, Ge15 2.93", "Cl160": "Si159 2.28, Si11 2.31"}, "loewdin_charges_e": {"Si11": 0.27, "Ge15": -0.25, "Si159": 0.67, "Cl160": -0.1, "mean of all atoms": 0.04}, "gap_eV": {"r²SCAN+rVV10": 1.62, "HSE06-D3(BJ)": 2.02}, "dipole_e_Å": 0.34}, {"state": "the path's end", "is": "a minimum", "energy_eV": -2.37, "lengths_Å": {"Si159–Ge15": 2.38, "Cl160–Si11": 2.09, "Si159–Cl160": 3.85}, "stiff_vibrations_per_cm": [2156, 2163, 2205, 2217, 2230], "bonded_neighbours_Å": {"Si11": "Cl160 2.09, Si27 2.35, Si23 2.35, Si12 2.41", "Ge15": "Si159 2.38, Si27 2.40, Si31 2.40, Si16 2.45", "Si159": "H163 1.48, H162 1.48, H161 1.49, Ge15 2.38", "Cl160": "Si11 2.09"}, "loewdin_charges_e": {"Si11": 0.37, "Ge15": -0.1, "Si159": 0.45, "Cl160": -0.25, "mean of all atoms": 0.04}, "gap_eV": {"r²SCAN+rVV10": 1.97, "HSE06-D3(BJ)": 2.42}, "dipole_e_Å": 0.1}]}, "structures": {"about": "Positions in Å of the reacting groups and the atoms that hold them, with the vacuum along +z. The slab is periodic in its plane, so two bonded atoms may be printed a cell apart. The minima and saddles are r²SCAN+rVV10's.", "the path's start": "Si11 8.48 7.75 14.65; Si12 10.86 7.71 14.94; Ge15 8.29 11.55 15.40; Si16 10.77 11.54 15.03; Si23 7.77 5.72 13.74; Si27 7.78 9.78 13.78; Si31 7.82 13.38 13.82; Si159 6.26 9.14 17.46; Cl160 7.81 7.74 17.09; H161 6.87 10.23 18.25; H162 5.74 9.54 16.14; H163 5.27 8.37 18.24", "the saddle": "Si11 8.48 7.78 14.74; Si12 10.86 7.71 14.94; Ge15 8.33 11.43 15.30; Si16 10.80 11.51 15.01; Si23 7.76 5.74 13.80; Si27 7.83 9.73 13.65; Si31 7.79 13.36 13.86; Si159 6.51 10.06 17.15; Cl160 7.83 8.22 16.91; H161 6.97 11.10 18.08; H162 5.68 10.35 15.95; H163 5.63 9.19 17.98", "the path's end": "Si11 8.40 7.68 14.94; Si12 10.81 7.69 14.99; Ge15 8.39 11.52 15.06; Si16 10.84 11.53 14.99; Si23 7.79 5.75 13.75; Si27 7.79 9.60 13.75; Si31 7.79 13.46 13.77; Si159 7.53 11.52 17.27; Cl160 7.61 7.69 16.87; H161 7.51 12.91 17.79; H162 6.14 10.99 17.27; H163 8.38 10.68 18.15"}, "run_times": ["relaxations with the learned potential PET-MAD and D3(BJ) (158 atoms): 27 s on 8 vCPUs (Intel Xeon).", "r²SCAN+rVV10 relaxation in our DFT code, with the learned potential PET-MAD choosing the steps, 9 runs (158 to 163 atoms): 55 to 621 s each on 16 vCPUs (AMD EPYC, Intel Xeon).", "r²SCAN+rVV10 single point in our DFT code, with a search for lower electronic states, 11 runs (158 to 163 atoms): 135 to 531 s each on 16 vCPUs (AMD EPYC, Intel Xeon).", "search for the step's paths with the learned potential PET-MAD and D3(BJ) (163 atoms): 6,613 s on 16 vCPUs (AMD EPYC).", "r²SCAN+rVV10 relaxation of a molecule in our DFT code, with the learned potential PET-MAD choosing the steps (5 atoms): 15 s on 8 vCPUs (AMD EPYC).", "r²SCAN+rVV10 single point of a molecule in our DFT code, with a search for lower electronic states (5 atoms): 17 s on 8 vCPUs (AMD EPYC).", "r²SCAN+rVV10 search for saddles and their ends in our DFT code, with the learned potential PET-MAD choosing the steps (163 atoms): 4,470 s on 16 vCPUs (Intel Xeon).", "rev-vdW-DF2 single point of a molecule in our DFT code, with a search for lower electronic states (5 atoms): 19 s on 8 vCPUs (AMD EPYC).", "RPBE single point of a molecule in our DFT code, with a search for lower electronic states (5 atoms): 10 s on 8 vCPUs (AMD EPYC).", "HSE06-D3(BJ) single point of a molecule in our DFT code, with a search for lower electronic states (5 atoms): 18 s on 8 vCPUs (AMD EPYC).", "rev-vdW-DF2 single point in our DFT code, with a search for lower electronic states (158 atoms): 228 s on 16 vCPUs (AMD EPYC).", "RPBE single point in our DFT code, with a search for lower electronic states (158 atoms): 155 s on 16 vCPUs (AMD EPYC).", "HSE06-D3(BJ) single point in our DFT code, with a search for lower electronic states (158 atoms): 840 s on 16 vCPUs (Intel Xeon).", "rev-vdW-DF2 single points on 3 structures in our DFT code, with a search for lower electronic states (163 atoms): 742 s on 16 vCPUs (Intel Xeon).", "RPBE single points on 3 structures in our DFT code, with a search for lower electronic states (163 atoms): 563 s on 16 vCPUs (Intel Xeon).", "HSE06-D3(BJ) single points on 3 structures in our DFT code, with a search for lower electronic states (163 atoms): 3,771 s on 16 vCPUs (Intel Xeon).", "r²SCAN+rVV10 force constants by finite differences in our DFT code, 4 runs (158 to 163 atoms): 2,590 to 3,264 s each on 16 vCPUs (AMD EPYC, AMD EPYC 9755, Intel Xeon).", "r²SCAN+rVV10 force constants by finite differences in our DFT code (5 atoms): 81 s on 8 vCPUs (AMD EPYC)."]}